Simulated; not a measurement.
{"formula": "Sr2TiO4", "space_group": "I4/mmm", "property": "the optical frequencies, with the atoms that move in each", "method": {"name": "lattice dynamics at Γ, starting from the crystal as relaxed in revPBE+D3", "program": "our DFT code", "run_in": "revPBE+D3", "as_run": ["Our DFT code calculated the vibrations at Γ by perturbation theory in revPBE+D3, for the relaxed crystal."], "in_general": "The harmonic frequencies at the zone centre of the primitive cell are calculated in the ground state's own method and magnetic order, for a metal or an insulator. They leave out the longitudinal shift, anharmonicity and the rest of the zone, so they can't show that a crystal is stable. Against 15 or more crystals' measurements, r²SCAN's and HSE06's highest frequency was typically 2 or 3% off, more if soft. Our DFT code gives the force constants, or VASP the forces on displaced atoms, from which our own scripts take them. The scripts impose the crystal's symmetry and the acoustic sum rule, and find the modes."}, "notes": ["Our DFT code calculated the vibrations at Γ by perturbation theory in revPBE+D3, for the relaxed crystal."], "structure": {"cell": {"a": 3.89, "c": 12.576}, "sites": [["Sr", "4e", 0, 0, 0.3541], ["Ti", "2a", 0, 0, 0], ["O", "4c", 0, 0.5, 0], ["O", "4e", 0, 0, 0.159]], "relaxed_in": "revPBE+D3", "starting_structure": "a measured one from the Crystallography Open Database"}, "values": {"lowest_optical_vibration_at_Γ_in_cm⁻¹": 114, "highest_vibration_at_Γ_without_the_longitudinal_shift_in_cm⁻¹": 551}, "notes_on_the_results": {"notes": ["Optical vibrations at Γ in cm⁻¹, each with the element that has the largest share of its kinetic energy: 114 (×2, 100% Sr), 128 (×2, 79% O), 178 (×2, 80% Ti), 203 (100% Sr), 213 (39% O), 229 (×2, 98% O), 271 (×2, 100% O), 298 (100% O), 331 (54% Ti), 479 (93% O), 543 (×2, 100% O), 551 (100% O). In a polar crystal these are the transverse frequencies.", "Each element's frequency in cm⁻¹, if one of its atoms moved in every primitive cell, all in step, with the other atoms held, as a root mean square over sites and directions: Sr 134, Ti 214 and O 358. That leaves out the forces between an atom and its own copies, the nearest 3.9 Å away, so an atom that moved alone could be far faster. The root mean square of all the frequencies at Γ, with the three acoustic ones as zero, is 291 cm⁻¹."]}, "run_times": {"this_calculation": ["Our DFT code, revPBE+D3 DFPT Γ-point phonons with their ground state (7 atoms, 147 k-points): 23 s on 4 vCPUs (AMD EPYC)."]}}